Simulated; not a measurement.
{"formula": "Zr2TiPd", "space_group": "P4/mmm", "property": "optical response and colour of a metal", "method": {"name": "r²SCAN", "program": "dft", "known_error": "In our tests on 21 metals, its reflectance near 633 nm missed the measured one by 4 percentage points in the median, but by 19 to 28 in copper, TiN and AuAl₂, and in an earlier test by 38 in VN."}, "notes": ["The spectrum is that of independent particles, without local fields or spin–orbit coupling. The free electrons' damping isn't calculated, but taken as 0.1 eV. The transitions between bands are smeared by 0.1 eV, and their lifetimes, which would smooth peaks and dips, are left out.", "A reflectance is a flat surface's at normal incidence, and the colour is that of its mirror reflection in daylight. They and ε are means over polarisations. The film is free-standing and has that mean ε, and the sunlight is AM1.5G. The sphere is far smaller than the wavelength, and a value for a range is a mean over photon energy.", "These are the figures of the magnetic order that is given, and can change much with that order. The plasma energy and colour can be far off if the moments are false.", "The lowest plasmon is taken as the first energy at which ε₁ rises through zero with an ε₂ under 2, or under 5 if that zero is sharp. The strongest peak of energy loss can lie far higher. Over 8 eV ε₁ often grazes zero, so the plasmon can be many eV wide, and another zero could have counted. Its energy hasn't been tested against measurement."], "caution": "The crystal's structure or ground state is in some doubt; see the notes after the results.", "values": {"unscreened_plasma_energy_of_free_electrons_eV": 3.06, "least_unscreened_plasma_energy_over_polarisations_eV": 2.94, "polarisation_of_plasmon_and_onset": "none, as they are those of the mean ε", "lowest_plasmon_eV": 12.01, "interband_onset_eV": null, "reflectance_percent": {"450 nm": 47, "550 nm": 60, "633 nm": 62, "650 nm": 62}, "permittivity_at_633_nm": {"ε1": -7.2, "ε2": 21}, "interband_ε2": {"0.5 eV": 88, "0.75 eV": 56, "1 eV": 44, "1.25 eV": 38, "1.5 eV": 33, "2 eV": 20, "3 eV": 12, "5 eV": 9.0}, "plasmonic_quality_−ε1/ε2_at_633_nm": 0.34, "colour_CIELAB": {"L*": 81, "a*": -1, "b*": 10, "C*": 11}, "sunlight_absorbed_by_an_opaque_piece_percent": 39, "daylight_through_a_10_nm_film_percent": 25, "width_of_hyperbolic_range_eV": 0.0, "absorption_of_a_small_sphere_in_water_um2_per_um3": {"400 to 700 nm": 17, "700 to 1350 nm": 4.1}, "mean_interband_ε2_from_800_to_2500_nm": 48}, "structure": {"cell": {"a": 3.363, "c": 6.844}, "sites": [["Zr", "2g", 0, 0, 0.2555], ["Ti", "1c", 0.5, 0.5, 0], ["Pd", "1d", 0.5, 0.5, 0.5]], "relaxed_in": "r²SCAN", "starting_structure": "a calculated one from the Alexandria database"}, "ground_state": {"method": "r²SCAN", "program": "dft", "energy_above_hull_meV_per_atom": 27, "magnetic_order": "antiferromagnetic"}, "notes_on_the_results": {"notes": ["The free electrons' plasma energy is 3.06 eV (3.1 across c and 2.9 along c). The mean ε₁ first rises through zero at 2.95 eV, but with an ε₂ of 12 that is too damped to count as a plasmon. The lowest zero that is sharp, or has little loss, is the plasmon at 12.01 eV.", "The mean ε₂ of the transitions between bands is already over 1 at 0.3 eV, the lowest energy that is looked at, so no onset is given. A clear window, in which it stays under 1 just above the plasmon, is looked for only where the plasmon lies under 5 eV.", "At 633 nm, depending on the polarisation, it reflects 65% across c and 56% along c, a contrast of 9 points.", "The absorption of a small sphere of it in water has no strong, clear peak between 0.5 and 5 eV, but rises to 58 μm² per μm³ by 5 eV. The sphere's plasmon needs ε₁ near −3.5 and a small ε₂.", "From 2.60 eV to 3.05 eV, ε₁ is negative for one polarisation and positive for another, and that is the widest of several such stretches. But to count as hyperbolic it has to be larger in size than ε₂ in both, and no such range is 0.05 eV wide. Within that stretch it comes nearest at 2.72 eV, where ε is −1.7 + 11i across c and 1.0 + 14i along c.", "The remaining notes are on the crystal's structure and ground state.", "Only some starts reach its moments, and DFT often gives such a metal moments that the real one lacks, so this one's may not be real."]}, "run_times": {"this_property": ["r²SCAN single point with independent-particle optics (8 atoms, 576 k-points, 141 bands, k·p interpolation between the k-points, spin-polarised): 3.1 min on 4 vCPUs (AMD EPYC)."]}}